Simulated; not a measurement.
{"formula": "BaLaCu2O5", "space_group": "P4/mmm", "property": "relaxed structure and formation energy", "method": {"name": "r²SCAN", "program": "dft", "known_error": "On oxides and halides in our tests, it missed measured formation enthalpies by 0.07 eV per atom and volumes by 1% on average. Its competing phases and elements may have used any of our builds. Put on one zero, their energies agreed within 0.13 meV per atom in nine of ten, but about one magnetic run in fifty ended in another state."}, "notes": ["A learned potential took the relaxation's first steps, and DFT finished it. No distortion of lower symmetry was looked for, except any that an order of spins or orbitals brings, so the crystal may be unstable against one.", "The hull is built from a list of measured and predicted phases of these elements, in the same method. Most of those were relaxed by a learned potential and then loosely by DFT, which in a few left the potential's cell as it was.", "In our tests the cohesive energies of 22 transition metals missed by 0.4 eV per atom on average, and a compound carries its elements' errors in proportion.", "A label such as O1 counts that element's sites, in the structure's order.", "The formation energy is relative to bcc Ba, double hcp La, fcc Cu and O₂ molecules.", "Our list of phases has no other structure of this formula, so none was compared.", "Without a U, r²SCAN can turn an insulating oxide or halide with moments into a metal.", "r²SCAN can give a metal moments that are too large, or that the real one lacks, and can choose the wrong order."], "caution": "Some of these results are doubtful; see the notes after them.", "structure": {"cell": {"a": 3.928, "c": 7.685}, "sites": [["Ba", "1a", 0, 0, 0], ["La", "1b", 0, 0, 0.5], ["Cu", "2h", 0.5, 0.5, 0.2573], ["O", "1c", 0.5, 0.5, 0], ["O", "4i", 0, 0.5, 0.2966]], "relaxed_in": "r²SCAN", "before_relaxation": {"source": "a calculated one from the Alexandria database", "space_group": "P4/mmm", "cell": {"a": 3.961, "c": 7.771}, "sites": [["Ba", "1a", 0, 0, 0], ["La", "1b", 0, 0, 0.5], ["Cu", "2h", 0.5, 0.5, 0.2569], ["O", "1c", 0.5, 0.5, 0], ["O", "4i", 0, 0.5, 0.2997]]}}, "values": {"formation_energy_eV_per_atom": -2.081, "energy_above_hull_meV_per_atom": 20, "cohesive_energy_eV_per_atom": 5.19, "band_gap_eV": 0.0, "states_at_fermi_level_per_eV_per_atom": 0.06, "unenhanced_sommerfeld_coefficient_mJ_per_K2_per_mol_of_atoms": 0.15, "density_g_per_cm3": 6.77, "volume_Å3_per_atom": 13.17, "magnetic_order": "antiferromagnetic", "kind_of_order_is_decided_in_this_method": true, "net_moment_μB_per_formula_unit": 0.0, "dimensions_of_bonding": 3, "is_polar": false, "nearest_neighbours_Å": {"Cu–O": 1.98, "La–O": 2.51, "Ba–O": 2.78}, "neighbours": {"Ba": "12 O (4 at 2.78 and 8 at 3.01 Å) [BaO₁₂ cuboctahedron]", "La": "8 O at 2.51 Å [LaO₈ cube]", "Cu": "5 O (1 at 1.98 and 4 at 1.99 Å) [CuO₅ square pyramid]", "O1": "2 Cu at 1.98 Å (180° apart) and 4 Ba at 2.78 Å", "O2": "2 Cu at 1.99 Å (163° apart), 2 La at 2.51 Å and 2 Ba at 3.01 Å"}, "shortest_distances_of_other_pairs_Å": {"La–Cu": 3.35, "Ba–Cu": 3.41, "Cu–Cu": 3.73, "Ba–La": 3.84, "Ba–Ba": 3.93, "La–La": 3.93}, "lowest_mixture_of_other_formulas": [{"formula": "Ba2Cu3O6", "space_group": "P2/m", "share_of_atoms": 0.611, "formation_energy_eV_per_atom": -1.609, "structure_is_from": "Alexandria"}, {"formula": "La2CuO4", "space_group": "I4/mmm", "share_of_atoms": 0.389, "formation_energy_eV_per_atom": -2.874, "structure_is_from": "the Materials Project"}], "energy_above_that_mixture_meV_per_atom": 20}, "notes_on_the_results": {"notes": ["The states at the Fermi level are averaged over about 0.1 eV. Its bands overlap so little that this average may be what gives it most of them, so they and the Sommerfeld coefficient are only rough.", "Through its 12 O, Ba shares faces with 4 Ba, 2 La and 8 Cu, and corners with 4 Ba and 8 La. Through its 8 O, La shares faces with 2 Ba, edges with 4 La and 8 Cu, and corners with 8 Ba. Through its 5 O, Cu shares faces with 4 Ba, edges with 4 La, and corners with 5 Cu (Cu–O–Cu 163 to 180°).", "It has no gap, as the valence and conduction bands overlap, by at least 0.04 eV."]}, "run_times": {"relaxation_and_ground_state": ["The learned potential PET-MAD, first guess at the structure, which DFT may not use (9 atoms): 15 s on 4 vCPUs (AMD EPYC).", "r²SCAN single point, 15 runs: from 11 s (9 atoms, 72 k-points, spin-polarised) to 49 s (9 atoms, 810 k-points, spin-polarised) on 4 vCPUs (AMD EPYC), summing to 5.4 min.", "r²SCAN single point, 2 runs (18 atoms, 400 k-points, spin-polarised): 15 to 16 s each on 16 vCPUs (AMD EPYC).", "r²SCAN relaxation, 5 runs (spin-polarised, 5 steps): from 13 s (9 atoms, 300 k-points) to 25 s (18 atoms, 400 k-points) on 16 vCPUs (AMD EPYC), summing to 84 s.", "r²SCAN single point with band energies, 3 runs (18 atoms, 400 k-points, spin-polarised): from 16 s (bands at 17 k-points) to 45 s (bands at 348 k-points) on 16 vCPUs (AMD EPYC), summing to 85 s.", "Together these used 76 vCPU-minutes."]}}